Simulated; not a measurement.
{"formula": "PbSnTe2", "space_group": "R-3m", "property": "lattice thermal conductivity", "of": {"temperature_K": 300}, "method": {"name": "the phonons' Boltzmann equation with three-phonon, four-phonon and isotope scattering, and wave-like tunnelling between branches, on forces from r²SCAN+rVV10", "program": "The DFT code, phono3py 4.13 and FourPhonon 1.3, with our own scripts for the force constants", "known_error": "In our test of r²SCAN near 300 K on 7 crystals with such strongly damped phonons, it was typically a factor of 1.4 from the measured value, and mostly too low."}, "notes": ["Pb and Sn are ordered here on sites with like surroundings, over which a real sample may mix them at random. The conductivity is the ordered model's. Scattering by disorder is left out, so the disordered alloy's may be several times lower, above all where it mixes unlike masses.", "The conductivity is a mean over directions, for the perfect lattice as it is at 0 K, whether or not that survives to this temperature.", "The force constants were fitted to the forces in 108 randomly displaced supercells, with Born charges found by perturbation theory with r²SCAN.", "The strongest bonds set the cubic forces' share, which says little of a loosely held atom.", "The carriers' medians are weighted by the heat that each mode carries, and that of the free path needn't be the product of the other two. These medians follow whichever modes still carry the heat, so more scattering can raise them.", "Branches are counted from the lowest at each wavevector.", "The phonons' mesh has 3,249 wavevectors, and a listed mode's share of the heat is that of all its equivalent wavevectors together. The modes nearest Γ also stand for the longer waves that the mesh misses, so their shares, and those of the lowest frequencies, depend on the mesh. The four-phonon rates are sampled at random, so the lifetime and share of a mode that is scattered mostly that way can be far off.", "Tunnelling between branches is in the conductivity, and is left out of the shares of the heat and of the medians. Tunnelling isn't calculated again for any figure in grains, with one isotope or without four-phonon scattering.", "The grains' walls are taken to scatter every phonon.", "Wavevectors q are in the reciprocal axes of the conventional cell.", "The vibrations are calculated without spin–orbit coupling, which can shift them with such heavy atoms.", "The remaining notes are on the crystal's structure and ground state.", "Without spin–orbit coupling, the gap in r²SCAN+rVV10 of a compound of Pb, Bi or Po can be far wider than the real one, as it is in PbTe and Bi₂Te₃.", "With spin–orbit coupling a gap in r²SCAN+rVV10 is usually too narrow, so it needn't be nearer the real one than the gap without."], "caution": "Some of these results are doubtful; see the notes after them.", "structure": {"cell": {"a": 4.534, "c": 22.218}, "sites": [["Pb", "3a", 0, 0, 0], ["Sn", "3b", 0, 0, 0.5], ["Te", "6c", 0, 0, 0.2473]], "relaxed_in": "r²SCAN+rVV10", "starting_structure": "a calculated one from the Materials Project"}, "values": {"conductivity_W_per_m_K": 1.1, "conductivity_by_axis_W_per_m_K": {"a": 1.1, "b": 1.1, "c": 1.1}, "isotopically_pure_conductivity_W_per_m_K": 1.1, "conductivity_in_100_nm_grains_W_per_m_K": 1.1, "lattice_thermal_diffusivity_mm2_per_s": 0.92, "isochoric_heat_capacity_MJ_per_m3_K": 1.24, "heat_carriers": {"median_free_path_nm": 3.0, "median_speed_km_per_s": 1.5, "median_lifetime_ps": 2.2, "percent_of_heat_capacity_that_carries_half_the_heat": 10}, "frequency_below_which_heat_is_carried_cm-1": {"50%": 41, "90%": 93}, "percent_of_heat_by_frequency_cm-1": {"0 to 20": 12, "20 to 40": 35, "40 to 60": 15, "60 to 80": 16, "80 to 100": 15, "100 to 120": 6, "over 120": 1}, "percent_of_heat_by_branch": {"1": 24, "2": 18, "3": 15, "4": 4, "5": 5, "6": 5, "7 to 12": 28}, "modes_that_carry_the_most_heat": [{"branch": 3, "at": "q = (1/19, 0, 0)", "equivalent_wavevectors": 6, "frequency_cm-1": 15, "speed_km_per_s": 3.5, "lifetime_ps": 9.3, "percent_of_heat": 1.3}, {"branch": 3, "at": "q = (0, 0, 1/3)", "equivalent_wavevectors": 2, "frequency_cm-1": 15, "speed_km_per_s": 2.9, "lifetime_ps": 27, "percent_of_heat": 1.1}, {"branch": 3, "at": "q = (0, 1/19, 1/3)", "equivalent_wavevectors": 6, "frequency_cm-1": 21, "speed_km_per_s": 3.1, "lifetime_ps": 8.9, "percent_of_heat": 1.0}, {"branch": 2, "at": "q = (1/19, 0, 0)", "equivalent_wavevectors": 6, "frequency_cm-1": 9, "speed_km_per_s": 2.2, "lifetime_ps": 15, "percent_of_heat": 0.8}, {"branch": 1, "at": "q = (1/19, 0, 0)", "equivalent_wavevectors": 6, "frequency_cm-1": 8, "speed_km_per_s": 2.1, "lifetime_ps": 16, "percent_of_heat": 0.8}, {"branch": 1, "at": "q = (1/19, 0, 1/3)", "equivalent_wavevectors": 6, "frequency_cm-1": 9, "speed_km_per_s": 1.6, "lifetime_ps": 25, "percent_of_heat": 0.7}, {"branch": 3, "at": "q = (1/19, 0, 1/3)", "equivalent_wavevectors": 6, "frequency_cm-1": 26, "speed_km_per_s": 3.8, "lifetime_ps": 4.0, "percent_of_heat": 0.6}, {"branch": 2, "at": "q = (1/19, 0, 1/3)", "equivalent_wavevectors": 6, "frequency_cm-1": 9, "speed_km_per_s": 1.5, "lifetime_ps": 25, "percent_of_heat": 0.6}], "heat_capacity_weighted_anharmonic_linewidth_percent_of_frequency": 6.5, "cubic_forces_at_classical_thermal_displacements_percent_of_harmonic": 27, "four_phonon_percent_of_heat_carrying_phonons_scattering": 19, "tunnelling_percent_of_conductivity": 21}, "measured": ["Measured on Pb0.5Sn0.5Te (alloy, Fm-3m): thermal conductivity 0.77 W/(m K) (295 K, less the electrons' part)."], "ground_state": {"method": "r²SCAN+rVV10", "program": "dft", "energy_above_hull_meV_per_atom": 5, "magnetic_order": "none"}, "notes_on_the_results": {"notes": ["The conductivity would be 24% higher without four-phonon scattering, and 4% lower in the relaxation-time approximation.", "Our own correction for the longest sound waves, which phono3py's mesh samples poorly, gives 3% of the conductivity.", "At 300 K its phonons are strongly damped. Heat then also shifts their frequencies, which is left out, and can change the value by a third or more.", "A separate calculation of its harmonic spectrum, by frozen waves, found no imaginary mode at its own wavevectors."]}, "run_times": {"this_property": ["Drawing of randomly displaced supercells: 1 s on 4 vCPUs (AMD EPYC).", "r²SCAN+rVV10 single point, 112 runs: from 6 s (20 atoms, 18 k-points) to 35 s (32 atoms, 18 k-points) on 16 vCPUs, summing to 29 min.", "r²SCAN DFPT permittivity and Born charges with their ground state (4 atoms, 256 k-points, 1,372-point k-mesh for the density and further k-points of its own for the field's response): 2.9 min on 4 vCPUs (AMD EPYC).", "phono3py and FourPhonon, phonon Boltzmann transport with three-phonon scattering and randomly sampled four-phonon processes, after a fit of force constants to given forces (4 atoms, 3,249 three-phonon q-points): 2.8 min on 16 vCPUs (Intel Xeon).", "Together these used 8.7 vCPU-hours."]}}